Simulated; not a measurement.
{"step": "BHF* → BF* + H*", "face": "Ir(100)", "about": "Part of a network of reactions for the thermal atomic layer deposition of Ir on itself. The slab was cut from the crystal at rev-vdW-DF2's lattice (a = 3.859 Å), and is 7.7 Å thick, with its lowest 60% of atoms held. In rev-vdW-DF2 its surface energy is 22% above that of the lowest face that was tried, (111). In rev-vdW-DF2's tests of this slab with Cl, CO and an adatom, a finer k-mesh than the energies' moved an energy of adsorption by up to 0.009 eV (0.5%), a wider cell (where the site was the same) by 0.02 eV (0.9%), and more held layers by 0.06 eV (3.3%), where the percentages are of those energies' mean size. This face is as it was cut. A real clean Ir(100) takes on a denser, nearly hexagonal top layer, which many adsorbates undo, and which wasn't calculated.", "method": "Plane-wave PAW DFT in our DFT code. rev-vdW-DF2 made the structures and vibrations, from starts that learned potentials proposed, and r²SCAN+rVV10, optB88-vdW and RPBE are single points on those structures. optB88-vdW is close kin to rev-vdW-DF2, so their agreement shows little, and RPBE has no dispersion, so it binds large fragments too weakly. A star marks what is adsorbed. Each fragment is alone in its cell on a clean face, where a film that grows is crowded and rough. Energies are electronic, with no zero-point energy unless they say so. The slab is Ir80, with its lowest 48 atoms held, in a cell of 1.19 nm² by 22.5 Å, with a dipole correction. Its k-mesh is 2×2 shifted for structures and 3×3 shifted for energies, which are extrapolated from a Gaussian smearing of 0.2 eV. Each energy had a search for lower electronic states. rev-vdW-DF2's also tested for a magnet, and the other methods have spin only where it found one. Wavenumbers are with the slab held still, so by the reduced mass the stretch of a bond to one of its atoms is too low, by up to about half where that atom is much the lighter. Reactants and products are each at their lowest found, and apart, from runs that aren't among those timed here. Atoms count as bonded within 1.22 times the sum of their covalent radii plus 0.1 Å, and hollows of different stacking aren't told apart.", "search": "The learned potential PET-MAD began 18 scans and 40 guesses with the bonds half made, and refined the lowest, which it also tried at 24 other places. Another learned potential climbed from 32 copies of the lowest tops. DFT tried 1 of the lowest paths, and a lower one may exist. Moves between sites and conformers are taken to be faster than the step. One calculator jumped between all these structures, which is the likely cause of any warning on its trajectory's energy.", "known_errors": ["Against 15 barriers of small molecules on Ru, Rh, Ir and NiAl, derived from measurements (three are those of functionals that match molecular beams, one of them RPBE), the mean absolute error was 0.41 eV (46% of the mean size) in rev-vdW-DF2, 0.50 (55%) in r²SCAN+rVV10, 0.35 (39%) in optB88-vdW and 0.16 (18%) in RPBE. On average rev-vdW-DF2 put the 7 from the gas 0.56 eV (77%) too low, the 5 splittings on the surface 0.29 eV (31%) too low and the 3 recombinations 0.28 eV (22%) too high. In rev-vdW-DF2, 29 differences between them of over 0.2 eV (0.87 on average) were 58% off, and 86% had the right sign. So rev-vdW-DF2 missed our pass mark (0.2 eV and 25%, with differences under 50% off and 85% right in sign). RPBE met it. Trends between faces are barely tested. No measured case had a halogen, a precursor or a large ligand, or was on Mo or a silicide.", "A random 162 steps were searched again on PET-MAD alone, about three times as hard and from another seed. In rev-vdW-DF2 its top was over 0.1 eV lower (about 14% of a typical barrier) in 24, and that much higher in 11. Only 10 of the lower ones were converged saddles that lead to the products, and those were at most 0.5 eV lower.", "As a test of the program alone, VASP made r²SCAN+rVV10 single points on the same structures for 1099 steps of smaller fragments without spin. Its barriers differed from our DFT code's by a mean 0.004 eV (0.6% of their mean size), and by at most 0.03."], "outcome": "The top is a saddle that was converged on DFT's forces, with a negative curvature along its mode. DFT relaxations from its two sides gave the structures before and after it. Those could stop at 0.05 eV/Å, so either may be a shelf and no true minimum. The saddle's mode hardly changes the reacting B–H distance, so it's mainly another motion, such as a turn, a slide or an approach to the slab.", "top_above_the_reactants_eV": {"rev-vdW-DF2": 0.0, "r²SCAN+rVV10": 0.0, "optB88-vdW": 0.01, "RPBE": 0.0, "range": "0.01 eV, of values near zero (0.01 eV without RPBE)"}, "reaction_energy_eV": {"rev-vdW-DF2": -1.71, "r²SCAN+rVV10": -1.91, "optB88-vdW": -1.57, "RPBE": -1.68, "range": "0.34 eV, 20% of their mean size (0.34 eV without RPBE)", "signs": "agree"}, "rates": {"about": "By transition-state theory, at kT/h over the highest in free energy of the top and the two sides, with no tunnelling, diffusion or count of equivalent paths. Where two fragments meet, a constant is per site, and is to be multiplied by both coverages. The adsorbate's atoms vibrate harmonically on a rigid slab, with imaginary modes and those under 50 cm⁻¹ raised to that, which understates the entropy of what is loosely bound.", "°C": [200, 300, 400], "forward": {"rev-vdW-DF2_zero_point_change_to_the_top_eV": -0.01, "rev-vdW-DF2_prefactor_over_the_top_at_300_°C_per_s": "1.3e+12", "log10_rate_constant_per_s": {"rev-vdW-DF2": [12.2, 12.2, 12.2], "r²SCAN+rVV10": [12.2, 12.2, 12.2], "optB88-vdW": [12.1, 12.1, 12.1], "RPBE": [12.2, 12.2, 12.2], "range": [0.1, 0.1, 0.1], "range_without_RPBE": [0.1, 0.1, 0.1]}}, "backward": {"rev-vdW-DF2_zero_point_change_to_the_top_eV": 0.04, "rev-vdW-DF2_prefactor_over_the_top_at_300_°C_per_s": "1.3e+13", "log10_rate_constant_per_s": {"rev-vdW-DF2": [-5.6, -2.3, 0.0], "r²SCAN+rVV10": [-7.7, -4.1, -1.5], "optB88-vdW": [-4.1, -1.1, 1.0], "RPBE": [-5.2, -2.0, 0.2], "range": [3.6, 3.0, 2.5], "range_without_RPBE": [3.6, 3.0, 2.5]}}}, "in_rev-vdW-DF2": {"apart": {"BHF*": "B to 2 Ir", "BF*": "B to 4 Ir", "H*": "H to 2 Ir"}, "along_the_path": {"before": {"eV_against_the_top_on_the_structures_mesh": 0.0, "parting_B1–H2_Å": 1.22, "bonded": "B to 2 Ir"}, "top": {"eV_against_the_top_on_the_structures_mesh": 0.0, "parting_B1–H2_Å": 1.23, "bonded": "B to 2 Ir"}, "after": {"eV_against_the_top_on_the_structures_mesh": -1.28, "parting_B1–H2_Å": 2.39, "bonded": "B to 4 Ir; H to 2 Ir"}}, "at_the_top": {"bonds_to_the_slab_Å": {"B1–Ir(s)": [2.24, 2.24]}, "own_bonds_Å": {"B1–H2": 1.23, "B1–F3": 1.34}, "bader_charge_e": 0.06, "bader_charges_e": {"B1": 1.42, "H2": -0.54, "F3": -0.82}, "work_function_eV": {"clean": 5.81, "with_it": 5.99}, "d_band_centre_of_the_bonded_atoms_when_clean_eV": -2.02, "largest_move_of_a_slab_atom_Å": 0.05, "wavenumbers_cm-1": "32i 65 174 220 390 486 958 1129 2298", "structure_Å": "B1 0.00 0.00 1.82; H2 0.03 -1.14 2.27; F3 -0.04 1.00 2.71; Ir(s) -1.33 0.23 0.03; Ir(s) 1.33 0.23 0.02"}}, "run_times": ["a search for a fragment's poses with the learned potential PET-MAD (83 atoms): 270 s on 16 vCPUs (Intel Xeon).", "a search for a step's saddles with the learned potential PET-MAD (83 atoms): 912 s on 16 vCPUs (AMD EPYC).", "rev-vdW-DF2 search for a saddle and its ends in our DFT code, with the learned potential PET-MAD choosing the steps, 2 runs (83 atoms): 267 to 507 s each on 16 vCPUs (AMD EPYC).", "rev-vdW-DF2 relaxation of a slab in our DFT code (80 atoms): 58 s on 16 vCPUs (Intel Xeon).", "rev-vdW-DF2 single point on a slab in our DFT code, with a search for lower electronic states, 3 runs (80 to 83 atoms): 42 to 902 s each on 16 vCPUs (AMD EPYC, Intel Xeon).", "r²SCAN+rVV10 single point on a slab in our DFT code, with a search for lower electronic states, 2 runs (80 to 83 atoms): 184 to 281 s each on 16 vCPUs (AMD EPYC, Intel Xeon).", "optB88-vdW single point on a slab in our DFT code, with a search for lower electronic states, 2 runs (80 to 83 atoms): 66 to 99 s each on 16 vCPUs (AMD EPYC, Intel Xeon).", "RPBE single point on a slab in our DFT code, with a search for lower electronic states, 2 runs (80 to 83 atoms): 66 to 84 s each on 16 vCPUs (AMD EPYC, Intel Xeon).", "searches for saddles and their ends with a learned potential, and not DFT (83 atoms): 11 s on one shared H100.", "rev-vdW-DF2 force constants of an adsorbate by finite differences in our DFT code (83 atoms): 1,091 s on 16 vCPUs (Intel Xeon)."]}